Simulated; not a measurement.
{"formula": "YZnGe", "space_group": "P6_3/mmc", "property": "pair of antisites", "of": {"defect": "Ge and Zn on each other's sites", "charge": 0}, "method": {"name": "r²SCAN supercell, relaxed in a fixed cell", "program": "dft", "known_error": "It wasn't checked against measurement; in our tests larger cells changed it by up to 0.52 eV, and may change it by more where the two atoms aren't neighbours or leave their sites."}, "notes": ["Two nearby atoms of unlike elements, from among Ge, Y and Zn, were exchanged in a supercell of 84 atoms that repeats every 11.1 Å, and all atoms were relaxed in the fixed cell.", "An element's sites are numbered in the order in which the structure lists them."], "caution": "The crystal's structure or ground state is in some doubt; see the notes after the results.", "structure": {"cell": {"a": 4.189, "c": 15.889}, "sites": [["Y", "2a", 0, 0, 0], ["Y", "2b", 0, 0, 0.25], ["Zn", "4f", "1/3", "2/3", 0.1464], ["Ge", "4f", "1/3", "2/3", 0.6146]], "relaxed_in": "r²SCAN", "starting_structure": "a calculated one from the Materials Project"}, "values": {"energy_to_exchange_two_nearby_atoms_eV": 1.12}, "ground_state": {"method": "r²SCAN", "program": "dft", "energy_above_hull_meV_per_atom": 0, "magnetic_order": "none"}, "notes_on_the_results": {"notes": ["The cheapest pair that stays exchanged is Ge–Zn (2.47 Å), whose exchange takes 1.12 eV.", "The mean distance to the atoms that were nearest to each site goes from 2.47 to 2.42 Å with Zn on Ge's site (2 Zn and 1 Ge) and from 2.47 to 2.49 Å with Ge on Zn's site (1 Zn and 2 Ge).", "A learned potential (PET-OMat) gave DFT its first guesses, and found no other low minimum by pushing the atoms around this pair, leaving aside any in which it goes back. Also relaxed: Y2–Zn (5.11 Å) from its first guess, 3.96 eV higher; Y2–Zn (5.11 Å) from a pushed guess, 4.02 eV higher; Y1–Zn (5.37 Å), 4.42 eV higher; Ge–Y2 (5.29 Å), 4.91 eV higher. Part of that comparison is only on the relaxation's coarser k-points. Y2–Zn (2.93 Å), Y1–Zn (3.36 Å), Ge–Y1 (3.03 Å) and Ge–Y2 (3.24 Å) don't count, since on relaxing one of the two atoms goes back to its own site. Further pairs were relaxed only with that potential, which puts Y1–Zn (6.12 Å) and Ge–Y1 (5.17 Å) higher, though it can misrank them.", "The remaining notes are on the crystal's structure and ground state.", "Learned potentials relaxed some other structures of this formula and put them higher, and DFT didn't calculate them, so one may still be lower."]}, "run_times": {"this_property": ["The learned potential PET-OMat, relaxations of a supercell with an antisite pair, 2 runs (84 atoms, 5 defect positions): 57 to 86 s each on 16 vCPUs (AMD EPYC).", "r²SCAN relaxation in a fixed cell, 11 runs (84 atoms, 18 k-points): from 2.2 min (4 steps) to 7.1 min (20 steps) on 16 vCPUs (AMD EPYC), summing to 45 min.", "r²SCAN single point, 2 runs (12 atoms): 11 s (126 k-points) and 33 s (756 k-points) on 4 vCPUs (AMD EPYC).", "r²SCAN single point, 3 runs (84 atoms, 108 k-points): 6.7 to 7.3 min each on 16 vCPUs (AMD EPYC), summing to 21 min.", "Together these used 18 vCPU-hours.", "Its runs, timed or not, include those on the perfect crystal."]}}